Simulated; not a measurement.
{"material": "amorphous SiO₂/largely crystalline HfO₂ with an oxide layer of 75% Ga and 25% Ti", "family": "dipole layers between amorphous silica and largely crystalline hafnia", "design": {"dopant": "Ga", "codopant": "Ti", "share": 25}, "added_cations_1e14_per_cm2": {"Ga": 5.44, "Ti": 1.81}, "method": "Learned potentials made this structure. NEP89 quenched the two films, and PET-MAD relaxed them, and then, with every mass set to 25 u, melted the middle of the stack at 5000 K, held it at 3200 K for 4.5 ps, cooled it to 1400 K in 9 ps and then to 100 K, and relaxed it. r²SCAN at 500 eV (PAW, Γ point, dipole correction) then relaxed it for up to 12 steps, towards 0.12 eV/Å. Atoms tagged 0 stayed where the potentials put them, and those tagged 2 moved as one body. The undoped stacks' and crystalline oxides' values were calculated beforehand in the DFT code, with the same PAW files. A threshold shift is the vacuum step of a blank, which is the same stack with a layer of HfO₂, less this stack's.", "check_against_measurements": "This method missed its check: for six elements, differences between mean shifts were 0.32 V off, where 0.25 was allowed and predicting no change gives 0.44. That supports a large change's direction, and not its size. The other quantities are unchecked. No measured shift was compared for Ga. Measured with Ti alone, in other stacks: about +0.25 V for 1 nm of its oxide (Maeng et al., Applied Physics Letters 96, 082905, 2010).", "limits": "There is no silicon channel, gate metal or fixed charge, and the layer was put at the interface by hand. The potentials have no explicit long-range electrostatics. PET-MAD's energies favour large dipoles more than r²SCAN's do, so it probably exaggerates differences between layers. The slab's free faces can set its gap. The melt's height is fixed by an assumed volume for each oxide, which the added thickness mostly repeats.", "note": "This is one small glass. Its step scatters from glass to glass by 0.6 to 1.2 V, depending on the layer, so only the mean of many is a prediction. A state's shares are as the DFT code divides it among the atoms, and another division would give other shares.", "zero_of_the_shifts": "The blank only adds HfO₂ to HfO₂, which should shift nothing, yet its vacuum step lies 0.26 ± 0.05 V from that of the stack with no layer, for an unknown cause. So the zero of these shifts is unsure by about that much, and those from the blank were mostly more negative than the measured ones.", "threshold_shift_of_all_cells_V": {"mean": 0.077, "standard_error": 0.066, "cells": 128, "mean_from_the_stack_with_no_layer": 0.342}, "r2SCAN": {"vacuum_step_hafnia_less_silica_eV": -1.351, "slab_gap_eV": 2.983, "highest_filled_state_shares": {"Si": 0.0, "O": 0.95, "Hf": 0.03, "Ti": 0.0, "Ga": 0.01}, "lowest_empty_state_shares": {"Si": 0.01, "O": 0.18, "Hf": 0.03, "Ti": 0.78, "Ga": 0.01}, "threshold_shift_V": -0.157, "largest_force_left_eV_per_angstrom": 0.071, "dopants": {"Ga": {"effective_coordination_number": 4.01, "oxygen_bond_angstrom": 1.866, "share_of_its_oxygens_on_Si": 0.36, "share_of_its_oxygens_on_Hf": 0.59}, "Ti": {"effective_coordination_number": 4.45, "oxygen_bond_angstrom": 1.883, "share_of_its_oxygens_on_Si": 0.44, "share_of_its_oxygens_on_Hf": 0.44}}, "Si_O_Si_bridges": 40, "oxygens_on_one_Si": 16, "O_O_bonds": 0}, "structure_from_the_learned_potentials": {"cell_angstrom": [10.5, 10.5, 29.0], "elements": "Si O O O O O O Si O Si O O Si O Si Si O O O O O O O Si O Si Si Si O Si O O Si O Si O O O Si Si O O O O O O Si Si O O O O O O Si Si O O O O O Si Si O O O O Si O Si O Si O Hf Hf O Hf Hf Hf O O Hf Hf O O Hf Hf O Hf O O O O O O O Hf O Hf Hf O O O Hf O O O O O O Hf O O Hf O O O Hf O O O Hf O O O Hf O Hf O O O O O O O Hf Hf O Hf Hf O O O O O O Ti O Ga Ga O O O Ga O O Ga Ti Ga O Ga O O O O", "tags": "000101010101000101100110101010011100000101101001111000110010110010111110122221212221221211212122211112212211221111111222222112211121212112212111111111111111111111111", "positions_angstrom": [[4.192, 7.309, 6.43], [10.113, 2.678, 7.106], [5.676, 0.878, 5.308], [3.865, 4.832, 12.522], [7.445, 2.252, 6.814], [10.42, 5.051, 10.459], [2.158, 2.069, 6.585], [6.108, 9.238, 11.321], [2.629, 6.923, 6.203], [10.268, 1.186, 11.688], [1.363, 6.406, 8.531], [2.396, 5.661, 10.64], [7.486, 5.762, 8.765], [6.693, 7.176, 8.652], [5.198, 10.013, 6.128], [8.248, 0.282, 9.957], [8.448, 8.192, 6.564], [7.668, 5.549, 10.36], [7.111, 7.968, 11.546], [10.499, 6.681, 6.163], [5.989, 3.708, 5.441], [3.129, 2.748, 11.091], [10.33, 8.72, 13.471], [3.377, 1.341, 7.381], [9.39, 10.491, 11.065], [1.363, 6.176, 6.903], [6.684, 2.602, 16.362], [5.959, 2.256, 6.191], [5.382, 9.536, 12.743], [1.162, 3.162, 7.267], [6.44, 9.789, 7.149], [9.117, 6.655, 12.379], [0.988, 6.199, 10.092], [9.36, 2.498, 11.675], [8.837, 1.728, 7.411], [5.156, 6.067, 6.071], [8.263, 9.516, 8.967], [6.666, 4.734, 7.811], [5.213, 7.354, 9.268], [0.029, 7.434, 12.467], [4.788, 8.552, 5.524], [3.646, 2.776, 13.938], [4.875, 6.146, 10.3], [4.737, 2.256, 7.291], [6.843, 0.111, 10.792], [1.644, 3.34, 8.822], [6.424, 5.077, 6.217], [4.986, 9.259, 14.287], [6.787, 3.453, 15.03], [6.325, 9.271, 15.247], [1.371, 3.678, 12.868], [8.926, 6.031, 8.081], [8.643, 1.626, 9.019], [3.774, 10.405, 6.797], [2.996, 3.429, 12.576], [7.63, 6.449, 11.74], [4.245, 7.67, 8.028], [7.83, 5.786, 5.716], [5.104, 8.724, 10.161], [1.404, 4.589, 6.58], [8.947, 0.031, 15.132], [10.286, 10.122, 14.277], [8.938, 6.659, 6.571], [8.978, 0.225, 6.799], [0.208, 0.761, 13.204], [2.813, 1.052, 8.878], [0.56, 7.582, 10.918], [2.169, 2.168, 9.886], [1.029, 1.403, 10.712], [3.714, 6.046, 11.432], [6.828, 5.573, 12.822], [8.029, 9.513, 7.357], [2.43, 5.126, 14.935], [9.615, 1.511, 23.265], [4.368, 9.344, 22.164], [0.869, 7.905, 23.688], [6.116, 1.509, 23.265], [9.219, 6.587, 16.764], [9.615, 6.76, 23.264], [5.722, 1.297, 16.084], [2.617, 8.228, 21.871], [7.865, 9.347, 22.167], [2.617, 6.757, 23.261], [4.766, 3.603, 19.888], [0.863, 5.465, 23.63], [0.866, 4.094, 22.162], [9.642, 8.452, 19.167], [7.861, 5.467, 23.637], [1.264, 3.609, 17.954], [0.058, 8.067, 17.312], [7.868, 2.659, 23.691], [4.631, 7.661, 14.701], [6.117, 2.98, 21.876], [2.668, 7.934, 18.305], [7.868, 7.909, 23.692], [4.366, 7.906, 23.69], [7.865, 4.097, 22.165], [2.123, 7.955, 15.197], [6.016, 7.771, 19.591], [7.232, 10.157, 16.892], [9.172, 10.298, 17.964], [2.617, 2.977, 21.87], [4.364, 2.656, 23.69], [9.987, 1.234, 16.596], [7.862, 0.218, 23.64], [9.604, 0.258, 21.68], [0.408, 1.783, 18.382], [7.653, 6.055, 15.537], [0.869, 2.656, 23.689], [2.612, 0.253, 21.679], [6.088, 7.208, 16.181], [3.158, 0.035, 17.408], [4.456, 6.404, 19.794], [1.845, 8.916, 16.827], [10.487, 5.873, 15.454], [0.466, 9.745, 19.935], [10.134, 4.781, 17.742], [0.867, 9.344, 22.163], [9.615, 8.232, 21.876], [6.112, 0.257, 21.68], [0.863, 0.215, 23.632], [4.366, 4.095, 22.163], [2.613, 5.503, 21.678], [6.188, 6.377, 18.065], [5.684, 8.825, 17.733], [6.117, 6.758, 23.264], [6.11, 5.506, 21.678], [4.816, 4.89, 18.342], [0.798, 4.079, 19.941], [9.456, 4.279, 13.675], [4.367, 0.215, 23.635], [7.783, 8.819, 20.004], [6.118, 8.23, 21.876], [0.806, 10.401, 15.615], [9.604, 5.507, 21.679], [9.528, 5.127, 19.659], [6.531, 2.398, 19.662], [9.616, 2.982, 21.876], [2.617, 1.508, 23.262], [2.411, 6.551, 19.681], [4.366, 5.464, 23.634], [8.275, 1.612, 19.833], [6.012, 0.726, 18.579], [8.644, 6.645, 18.742], [6.268, 3.384, 17.751], [3.235, 2.802, 16.676], [2.778, 6.785, 14.038], [4.563, 9.134, 20.056], [4.515, 10.14, 18.558], [10.197, 4.057, 11.92], [2.709, 5.048, 18.319], [8.057, 1.801, 16.764], [7.929, 8.219, 16.806], [7.705, 4.763, 14.171], [0.437, 6.912, 19.84], [3.51, 7.327, 12.394], [9.862, 0.799, 19.73], [0.592, 4.454, 14.656], [3.838, 1.147, 15.974], [3.817, 10.258, 14.776], [3.844, 4.012, 15.348], [7.825, 4.148, 20.048], [1.108, 6.45, 13.187], [4.849, 5.292, 16.229], [0.457, 3.024, 15.974]]}, "structure_after_r2SCAN": {"cell_angstrom": [10.5, 10.5, 29.0], "elements": "Si O O O O O O Si O Si O O Si O Si Si O O O O O O O Si O Si Si Si O Si O O Si O Si O O O Si Si O O O O O O Si Si O O O O O O Si Si O O O O O Si Si O O O O Si O Si O Si O Hf Hf O Hf Hf Hf O O Hf Hf O O Hf Hf O Hf O O O O O O O Hf O Hf Hf O O O Hf O O O O O O Hf O O Hf O O O Hf O O O Hf O O O Hf O Hf O O O O O O O Hf Hf O Hf Hf O O O O O O Ti O Ga Ga O O O Ga O O Ga Ti Ga O Ga O O O O", "tags": "000101010101000101100110101010011100000101101001111000110010110010111110122221212221221211212122211112212211221111111222222112211121212112212111111111111111111111111", "positions_angstrom": [[4.192, 7.309, 6.43], [10.113, 2.678, 7.106], [5.676, 0.878, 5.308], [3.976, 4.779, 12.445], [7.445, 2.252, 6.814], [10.445, 5.049, 10.436], [2.158, 2.069, 6.585], [6.126, 9.278, 11.267], [2.629, 6.923, 6.203], [10.282, 1.187, 11.641], [1.363, 6.406, 8.531], [2.442, 5.579, 10.599], [7.486, 5.762, 8.765], [6.693, 7.176, 8.652], [5.198, 10.013, 6.128], [8.256, 0.29, 9.942], [8.448, 8.192, 6.564], [7.705, 5.582, 10.361], [7.166, 8.043, 11.501], [10.499, 6.681, 6.163], [5.989, 3.708, 5.441], [3.212, 2.689, 11.043], [10.527, 8.715, 13.405], [3.377, 1.341, 7.381], [9.401, 10.484, 11.043], [1.363, 6.176, 6.903], [6.895, 2.642, 16.153], [5.959, 2.256, 6.191], [5.367, 9.61, 12.656], [1.162, 3.162, 7.267], [6.44, 9.789, 7.149], [9.193, 6.733, 12.342], [1.04, 6.17, 10.08], [9.368, 2.492, 11.661], [8.837, 1.728, 7.411], [5.156, 6.067, 6.071], [8.263, 9.516, 8.967], [6.666, 4.734, 7.811], [5.213, 7.354, 9.268], [0.154, 7.411, 12.421], [4.788, 8.552, 5.524], [3.783, 2.747, 13.876], [4.915, 6.098, 10.234], [4.737, 2.256, 7.291], [6.842, 0.161, 10.752], [1.644, 3.34, 8.822], [6.424, 5.077, 6.217], [5.108, 9.272, 14.207], [6.858, 3.5, 14.817], [6.52, 9.286, 15.036], [1.49, 3.659, 12.787], [8.926, 6.031, 8.081], [8.643, 1.626, 9.019], [3.774, 10.405, 6.797], [3.104, 3.38, 12.518], [7.702, 6.531, 11.706], [4.245, 7.67, 8.028], [7.83, 5.786, 5.716], [5.111, 8.727, 10.14], [1.404, 4.589, 6.58], [9.12, 0.008, 15.036], [10.459, 10.12, 14.187], [8.938, 6.659, 6.571], [8.978, 0.225, 6.799], [0.312, 0.776, 13.119], [2.813, 1.052, 8.878], [0.667, 7.574, 10.874], [2.192, 2.174, 9.866], [1.028, 1.435, 10.664], [3.768, 5.984, 11.364], [6.891, 5.701, 12.816], [8.029, 9.513, 7.357], [2.63, 5.16, 14.865], [10.02, 1.6, 23.024], [4.772, 9.433, 21.923], [1.273, 7.994, 23.447], [6.521, 1.598, 23.024], [9.499, 6.704, 16.605], [10.02, 6.849, 23.023], [5.93, 1.34, 15.895], [3.022, 8.317, 21.63], [8.27, 9.436, 21.926], [3.021, 6.846, 23.02], [5.132, 3.695, 19.707], [1.268, 5.554, 23.389], [1.271, 4.183, 21.921], [10.042, 8.546, 19.006], [8.266, 5.556, 23.396], [1.628, 3.704, 17.747], [0.378, 8.181, 17.138], [8.272, 2.748, 23.45], [4.774, 7.678, 14.596], [6.521, 3.069, 21.634], [3.048, 8.004, 18.014], [8.272, 7.997, 23.45], [4.77, 7.994, 23.449], [8.269, 4.186, 21.924], [2.239, 8.02, 15.001], [6.427, 7.852, 19.366], [7.557, 10.21, 16.632], [9.482, 10.413, 17.774], [3.021, 3.066, 21.629], [4.769, 2.745, 23.448], [10.251, 1.353, 16.424], [8.266, 0.307, 23.398], [10.009, 0.347, 21.439], [0.73, 1.885, 18.156], [7.915, 6.066, 15.433], [1.273, 2.745, 23.448], [3.016, 0.342, 21.438], [6.353, 7.255, 15.991], [3.432, 0.177, 17.326], [4.843, 6.517, 19.594], [2.175, 9.048, 16.63], [10.675, 6.026, 15.232], [0.879, 9.861, 19.688], [10.536, 4.94, 17.529], [1.271, 9.433, 21.922], [10.02, 8.321, 21.635], [6.516, 0.346, 21.438], [1.268, 0.304, 23.391], [4.771, 4.184, 21.921], [3.017, 5.592, 21.437], [6.547, 6.444, 17.854], [6.006, 8.89, 17.526], [6.521, 6.846, 23.023], [6.515, 5.595, 21.437], [5.158, 4.974, 18.164], [1.164, 4.136, 19.721], [9.59, 4.316, 13.599], [4.771, 0.303, 23.394], [8.169, 8.945, 19.794], [6.522, 8.319, 21.635], [1.012, 10.483, 15.463], [10.008, 5.596, 21.438], [9.91, 5.223, 19.43], [6.894, 2.462, 19.462], [10.02, 3.07, 21.635], [3.021, 1.597, 23.021], [2.816, 6.689, 19.468], [4.77, 5.552, 23.393], [8.651, 1.731, 19.625], [6.376, 0.802, 18.373], [8.973, 6.773, 18.604], [6.556, 3.438, 17.547], [3.489, 2.912, 16.564], [2.936, 6.81, 13.95], [4.948, 9.205, 19.837], [4.871, 10.223, 18.35], [10.276, 4.012, 11.862], [3.071, 5.148, 18.16], [8.314, 1.904, 16.474], [8.216, 8.293, 16.559], [7.85, 4.815, 14.06], [0.837, 7.005, 19.63], [3.616, 7.296, 12.284], [10.227, 0.896, 19.503], [0.77, 4.568, 14.51], [4.051, 1.242, 15.846], [3.931, 10.21, 14.812], [4.098, 4.082, 15.194], [8.211, 4.241, 19.804], [1.24, 6.381, 13.074], [5.106, 5.365, 16.059], [0.712, 3.125, 15.798]]}, "run_times": ["melt and quench of 2 cells with the learned potential PET-MAD, 64 runs (165 atoms): 2,139 to 5,651 s each on 4 vCPUs (AMD EPYC, Intel Xeon).", "r²SCAN relaxation, 128 runs (165 atoms): 107 to 778 s each on 16 vCPUs (AMD EPYC, Intel Xeon).", "HSE06 single point, 4 runs (165 atoms): 545 to 797 s each on 16 vCPUs (AMD EPYC)."]}